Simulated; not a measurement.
{"formula": "FeBe5", "space_group": "F-43m", "property": "altermagnetism and spin splitting", "method": {"name": "r²SCAN", "program": "dft", "known_error": "Its classing of a given order agreed with a second analysis for all 137 antiferromagnets in our tests, so it is as sure as the calculated order and structure."}, "notes": ["The remaining notes are on the crystal's structure and ground state.", "A real form can lie above another if it is made at high pressure or temperature. DFT can also misrank two forms, as r²SCAN puts rutile above anatase, and hcp Co above bcc.", "r²SCAN puts the magnetic metals Cr, Fe and Co too low in energy beside many of their compounds, so one that has been made can seem unstable, most of all where that element is among its competing phases.", "r²SCAN can give a metal moments that are too large, or that the real one lacks, and can choose the wrong order."], "caution": "The crystal's structure or ground state is in some doubt; see the notes after the results.", "structure": {"cell": {"a": 5.871}, "sites": [["Fe", "4a", 0, 0, 0], ["Be", "4c", 0.25, 0.25, 0.25], ["Be", "16e", 0.6256, 0.6256, 0.6256]], "relaxed_in": "r²SCAN", "starting_structure": "a calculated one from the Materials Project"}, "values": {"is_altermagnet": false, "largest_spin_moment_within_a_sphere_μB": 2.3}, "ground_state": {"method": "r²SCAN", "program": "dft", "energy_above_hull_meV_per_atom": 77, "magnetic_order": "antiferromagnetic"}, "notes_on_the_results": {"notes": ["In the calculated order, spins are opposed in 2/3 of the Fe–Fe pairs at 4.15 Å and in 1/3 at 5.87 Å. The real crystal's pattern can be another.", "It isn't an altermagnet, since a translation takes one spin's atoms to the other's, which makes the two spins' bands the same at every k-point. None of the orders that were searched is one.", "The remaining notes are on the crystal's structure and ground state.", "Another structure of this formula, one from Alexandria in space group Cmmm, lies 29 meV per atom below the crystal.", "In its magnetic order, a distortion strains the crystal by up to 0.3% and shifts atoms by up to 0.02 Å, which is averaged out in the structure that is given."]}}